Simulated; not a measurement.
{"formula": "CaPtGa4", "space_group": "Cmcm", "property": "plasma frequency and Fermi velocity", "method": {"name": "r²SCAN", "program": "The DFT code and BoltzTraP2 26.3.1", "known_error": "In our tests on 28 metals, its plasma frequencies missed the measured ones by 13% in the median and were mostly too high, most of all in the magnets Fe and FeSn, at 1.7 and 2.6 times the measured."}, "notes": ["BoltzTraP2 interpolated the bands from 436 irreducible k-points. The sums over the Fermi surface are at 300 K, without spin–orbit coupling. The plasma frequency is Drude's, unscreened. All electrons are taken to have one mean free path λ, which isn't calculated. Correlations that make electrons heavier are left out."], "values": {"plasma_frequency_eV": 5.0, "rms_fermi_velocity_1e5_m_per_s": 7.89, "resistivity_times_mean_free_path_1e-16_ohm_m2": 16.5, "lowest_plasma_frequency_eV": 4.09, "highest_plasma_frequency_eV": 5.9, "resistivity_times_mean_free_path_along_best_axis_1e-16_ohm_m2": 12.1, "resistivity_times_mean_free_path_along_worst_axis_1e-16_ohm_m2": 23.0}, "structure": {"cell": {"a": 4.251, "b": 15.471, "c": 6.734}, "sites": [["Ca", "4c", 0, 0.3728, 0.25], ["Pt", "4c", 0, 0.72, 0.25], ["Ga", "4a", 0, 0, 0], ["Ga", "4c", 0, 0.5601, 0.25], ["Ga", "8f", 0, 0.1785, 0.0492]], "relaxed_in": "r²SCAN", "starting_structure": "a calculated one from the Alexandria database"}, "ground_state": {"method": "r²SCAN", "program": "dft", "energy_above_hull_meV_per_atom": 35, "magnetic_order": "none"}, "notes_on_the_results": {"notes": ["The plasma frequency is 5.90 eV along a, 4.86 along c and 4.09 along b, with a root mean square of 5.00. On their own k-mesh, these sums have 0.28 states per eV and atom at the Fermi level.", "The resistivity times λ is 12.1 × 10⁻¹⁶ Ω m² along a, 18.1 along c and 23.0 along b, with a harmonic mean of 16.5."]}, "run_times": {"this_property": ["r²SCAN single point with band energies, 5 runs (12 atoms, 216 k-points): from 12 s (bands at 80 k-points) to 23 s (bands at 320 k-points) on 16 vCPUs, summing to 89 s.", "BoltzTraP2, band interpolation and Boltzmann transport, 3 runs (12 atoms, 6 bands): from 8 s (80 irreducible k-points) to 13 s (201 irreducible k-points) on 4 vCPUs (AMD EPYC), summing to 30 s.", "Together these used 26 vCPU-minutes."]}}